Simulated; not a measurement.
{"formula": "Mg3ZrCd4", "space_group": "P4/mmm", "property": "relaxed structure and formation energy", "method": {"name": "r²SCAN", "program": "dft", "known_error": "On alloys and other crystals with few anions or none in our tests, it missed measured formation enthalpies by 0.05 eV per atom and volumes by 1.5% on average. Its competing phases and elements may have used any of our builds. Put on one zero, their energies agreed within 0.13 meV per atom in nine of ten, but about one magnetic run in fifty ended in another state."}, "notes": ["A learned potential took the relaxation's first steps, and DFT finished it. No distortion of lower symmetry was looked for, except any that an order of spins or orbitals brings, so the crystal may be unstable against one.", "The hull is built from a list of measured and predicted phases of these elements, in the same method. Most of those were relaxed by a learned potential and then loosely by DFT, which in a few left the potential's cell as it was.", "In our tests the cohesive energies of 22 transition metals missed by 0.4 eV per atom on average, and a compound carries its elements' errors in proportion.", "The states at the Fermi level are averaged over about 0.1 eV.", "A label such as Mg1 counts that element's sites, in the structure's order.", "The formation energy is relative to hcp Mg, ω-Zr (lower in r²SCAN than its usual form) and hcp Cd.", "Our list of phases has no other structure of this formula, so none was compared."], "values": {"formation_energy_eV_per_atom": -0.125, "energy_above_hull_meV_per_atom": 4, "cohesive_energy_eV_per_atom": 2.01, "band_gap_eV": 0.0, "states_at_fermi_level_per_eV_per_atom": 0.35, "unenhanced_sommerfeld_coefficient_mJ_per_K2_per_mol_of_atoms": 0.83, "density_g_per_cm3": 6.11, "volume_Å3_per_atom": 20.85, "magnetic_order": "none", "dimensions_of_bonding": 3, "is_polar": false, "nearest_neighbours_Å": {"Mg–Cd": 3.0, "Zr–Cd": 3.03}, "neighbours": {"Mg1": "8 Cd at 3.00 Å and 4 Mg at 3.34 Å", "Mg2": "8 Cd at 3.03 Å and 4 Zr at 3.34 Å", "Mg3": "8 Cd at 3.00 Å and 4 Mg at 3.34 Å", "Zr": "8 Cd at 3.03 Å and 4 Mg at 3.34 Å", "Cd": "6 Mg (4 at 3.00 and 2 at 3.03 Å), 2 Zr at 3.03 Å and 4 Cd at 3.34 Å"}, "lowest_mixture_of_other_formulas": [{"formula": "MgCd", "space_group": "Pmma", "share_of_atoms": 0.5, "formation_energy_eV_per_atom": -0.104, "structure_is_from": "the Materials Project"}, {"formula": "MgZrCd2", "space_group": "P4/mmm", "share_of_atoms": 0.5, "formation_energy_eV_per_atom": -0.153, "structure_is_from": "Alexandria"}], "energy_above_that_mixture_meV_per_atom": 4}, "structure": {"cell": {"a": 4.726, "c": 7.47}, "sites": [["Mg", "1a", 0, 0, 0], ["Mg", "1b", 0, 0, 0.5], ["Mg", "1c", 0.5, 0.5, 0], ["Zr", "1d", 0.5, 0.5, 0.5], ["Cd", "4i", 0, 0.5, 0.2464]], "relaxed_in": "r²SCAN", "before_relaxation": {"source": "a calculated one from the Alexandria database", "space_group": "P4/mmm", "cell": {"a": 4.773, "c": 7.484}, "sites": [["Mg", "1a", 0, 0, 0], ["Mg", "1b", 0, 0, 0.5], ["Mg", "1c", 0.5, 0.5, 0], ["Zr", "1d", 0.5, 0.5, 0.5], ["Cd", "4i", 0, 0.5, 0.2472]]}}, "notes_on_the_results": {"notes": ["No lower state came from starting with parallel or opposed spins."]}, "run_times": {"relaxation_and_ground_state": ["The learned potential PET-MAD, first guess at the structure, which DFT may not use (8 atoms): 10 s on 4 vCPUs (AMD EPYC).", "r²SCAN single point, 10 runs: from 4 s (8 atoms, 192 k-points, light settings) to 14 s (16 atoms, 128 k-points, spin-polarised, light settings) on 4 vCPUs, summing to 78 s.", "r²SCAN single point (16 atoms, 96 k-points, spin-polarised, light settings): 9 s on 16 vCPUs (Intel Xeon).", "r²SCAN relaxation (8 atoms, 256 k-points, 6 steps): 9 s on 4 vCPUs (AMD EPYC).", "r²SCAN relaxation (8 atoms, 512 k-points, 5 steps): 7 s on 16 vCPUs (AMD EPYC).", "r²SCAN single point with band energies (8 atoms, 294 k-points, bands at 144 k-points): 7 s on 16 vCPUs (Intel Xeon).", "Together these used 13 vCPU-minutes."]}}